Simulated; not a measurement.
{"formula": "Y2Cu3ZnAl4", "space_group": "P-4m2", "property": "relaxed structure and formation energy", "method": {"name": "r²SCAN", "program": "dft", "known_error": "On alloys and other crystals with few anions or none in our tests, it missed measured formation enthalpies by 0.05 eV per atom and volumes by 1.5% on average. Its competing phases and elements may have used any of our builds. Put on one zero, their energies agreed within 0.13 meV per atom in nine of ten, but about one magnetic run in fifty ended in another state."}, "notes": ["A learned potential took the relaxation's first steps, and DFT finished it. No distortion of lower symmetry was looked for, except any that an order of spins or orbitals brings, so the crystal may be unstable against one.", "The hull is built from a list of measured and predicted phases of these elements, in the same method. Most of those were relaxed by a learned potential and then loosely by DFT, which in a few left the potential's cell as it was.", "In our tests the cohesive energies of 22 transition metals missed by 0.4 eV per atom on average, and a compound carries its elements' errors in proportion.", "The states at the Fermi level are averaged over about 0.1 eV.", "A label such as Cu1 counts that element's sites, in the structure's order.", "The formation energy is relative to hcp Y (ferromagnetic in r²SCAN, unlike the real metal; the moments lower that metal by about 40 meV per Y atom), fcc Cu, hcp Zn and fcc Al.", "Our list of phases has no other structure of this formula, so none was compared."], "values": {"formation_energy_eV_per_atom": -0.454, "energy_above_hull_meV_per_atom": 33, "cohesive_energy_eV_per_atom": 4.03, "band_gap_eV": 0.0, "states_at_fermi_level_per_eV_per_atom": 0.43, "unenhanced_sommerfeld_coefficient_mJ_per_K2_per_mol_of_atoms": 1.0, "density_g_per_cm3": 5.18, "volume_Å3_per_atom": 17.36, "magnetic_order": "none", "dimensions_of_bonding": 3, "is_polar": false, "nearest_neighbours_Å": {"Cu–Al": 2.37, "Zn–Al": 2.49, "Y–Al": 3.14}, "neighbours": {"Y": "8 Al (4 at 3.14 and 4 at 3.27 Å), 6 Cu (4 at 3.16 and 2 at 3.29 Å) and 2 Zn at 3.29 Å", "Cu1": "4 Al at 2.49 Å, 4 Zn at 2.92 Å and 4 Y at 3.29 Å [distorted cuboctahedron]", "Cu2": "5 Al (1 at 2.37 and 4 at 2.46 Å) and 4 Y at 3.16 Å", "Zn": "4 Al at 2.49 Å, 4 Cu at 2.92 Å and 4 Y at 3.29 Å [distorted cuboctahedron]", "Al1 and Al2": "4 Cu at 2.46 Å, 4 Al at 2.92 Å and 4 Y at 3.27 Å [distorted cuboctahedron]", "Al3": "3 Cu (1 at 2.37 and 2 at 2.49 Å), 2 Zn at 2.49 Å and 4 Y at 3.14 Å"}, "shortest_distances_of_other_pairs_Å": {"Cu–Cu": 3.96}, "lowest_mixture_of_other_formulas": [{"formula": "Y2Cu5Al5", "space_group": "Pmmm", "share_of_atoms": 0.678, "formation_energy_eV_per_atom": -0.481, "structure_is_from": "Alexandria"}, {"formula": "Y2Zn3Al", "space_group": "Cm", "share_of_atoms": 0.13, "formation_energy_eV_per_atom": -0.487, "structure_is_by_analogy": true}, {"formula": "Y3Cu2Al7", "space_group": "R-3m", "share_of_atoms": 0.104, "formation_energy_eV_per_atom": -0.539, "structure_is_from": "the Materials Project"}, {"formula": "YZn2Al2", "space_group": "I4/mmm", "share_of_atoms": 0.087, "formation_energy_eV_per_atom": -0.467, "structure_is_by_analogy": true}], "energy_above_that_mixture_meV_per_atom": 33}, "structure": {"cell": {"a": 4.124, "c": 10.203}, "sites": [["Y", "2g", 0, 0.5, 0.2506], ["Cu", "1a", 0, 0, 0], ["Cu", "2g", 0, 0.5, 0.6313], ["Zn", "1b", 0.5, 0.5, 0], ["Al", "1c", 0.5, 0.5, 0.5], ["Al", "1d", 0, 0, 0.5], ["Al", "2g", 0, 0.5, 0.8634]], "relaxed_in": "r²SCAN", "before_relaxation": {"source": "a calculated one from the Alexandria database", "space_group": "P-4m2", "cell": {"a": 4.152, "c": 10.267}, "sites": [["Y", "2g", 0, 0.5, 0.2505], ["Cu", "1a", 0, 0, 0], ["Cu", "2g", 0, 0.5, 0.6307], ["Zn", "1b", 0.5, 0.5, 0], ["Al", "1c", 0.5, 0.5, 0.5], ["Al", "1d", 0, 0, 0.5], ["Al", "2g", 0, 0.5, 0.8624]]}}, "notes_on_the_results": {"notes": ["No lower state came from starting with parallel or opposed spins."]}, "run_times": {"relaxation_and_ground_state": ["The learned potential PET-MAD, first guess at the structure, which DFT may not use (10 atoms): 16 s on 4 vCPUs (AMD EPYC).", "r²SCAN single point, 10 runs: from 8 s (10 atoms, 196 k-points, light settings) to 44 s (20 atoms, 98 k-points, spin-polarised, light settings) on 4 vCPUs (AMD EPYC), summing to 3.7 min.", "r²SCAN single point, 2 runs (20 atoms, 108 k-points, spin-polarised, light settings): 17 to 20 s each on 16 vCPUs (AMD EPYC).", "r²SCAN relaxation (10 atoms, 256 k-points, 6 steps): 9 s on 16 vCPUs (AMD EPYC).", "r²SCAN single point with band energies (10 atoms, 256 k-points, bands at 126 k-points): 7 s on 16 vCPUs (AMD EPYC).", "Together these used 30 vCPU-minutes."]}}